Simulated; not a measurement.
{"title": "First ligand exchange, on TiN(111), with a full layer of NH in the places of the next N: Si₂Cl₆ binds at N–H and loses Cl as HCl", "sort": "first ligand exchange", "process": "Steps of this sort occur in a precursor's half-cycle of atomic layer deposition. These molecules and this surface are one of many combinations that were calculated for comparison, and need not be a working process.", "equation": "N–H* + Si₂Cl₆ → N–Si(SiCl₃)Cl₂* + HCl", "notation": "A star marks what is bound to the surface. SiCl₃ is trichlorosilyl.", "surface": "TiN(111), with a full layer of NH in the places of the next N", "molecules": ["Si₂Cl₆, hexachlorodisilane (HCDS)", "HCl, hydrogen chloride"], "series": [{"series": "on several surfaces: Si₂Cl₆ binds at X–H and loses Cl as HCl", "what_changes": "the surface", "here": "TiN(111), with a full layer of NH in the places of the next N"}, {"series": "on TiN(111), with a full layer of NH in the places of the next N: a precursor of Si binds at N–H and loses Cl as HCl", "what_changes": "the rest of the precursor", "here": "Si₂Cl₆"}], "method": {"slab": "The slab was cut from the bulk crystal, with 7 atomic layers, of which 4 are Ti. The lowest 3 are held at the bulk's places. A held layer of O covers its back. The cell has r²SCAN+rVV10's own lattice constants. The full, ordered layer is an idealised ending. For this record DFT relaxed all but the 48 held atoms of the slab's 120 (Ti₄₈N₄₈H₁₂O₁₂), in a periodic cell of 10.35 by 10.35 Å at 120° (0.93 nm²) that is 30 Å high.", "dft": "Plane-wave PAW DFT in our DFT code, with a cutoff of 540 eV (around which the plane waves fade out), a 3×3 mesh of k-points shifted from Γ by 0.5 and 0.5 of a step, Gaussian smearing of 0.2 eV and a dipole correction. Each gas is one molecule in a box, at the same cutoff. Structures were converged on r²SCAN+rVV10's own forces, to 0.03 eV/Å unless a doubt says otherwise, by our optimiser, in which a learned potential only chooses the next point. Each energy is then a single point with a search for lower electronic states, magnetic ones included. The values in rev-vdW-DF2 and RPBE are such single points on r²SCAN+rVV10's structures, and not those methods' own minima or saddles. RPBE has no dispersion term, so can put a state that dispersion binds, as it does a large adsorbed molecule, far too high.", "search": "Paths were searched with the potential PET-MAD (PET-MAD-S 1.6, learned from r²SCAN without spin), with D3(BJ) added. From 6 choices of reacting atoms it relaxed 224 poses with the bonds half made, tried to climb from 32 of them to saddles, and drove the bonds from 20 other starts, and found 30 paths, repeats included. The choices were of these sorts: at an NH bonded to three Ti, with that group's own hydrogen; at an NH bonded to three Ti, with the proton of a neighbour, an NH bonded to three Ti. A second learned potential made 164 further searches for saddles and relaxed 200 poses of the adsorbed gas. 5 of the lowest paths were then tried in DFT. The record gives one that runs downhill from the gas if there is one, and otherwise the lowest, preferring those without side reactions. Each saddle has a negative curvature in DFT, and was followed down on both sides. A lower path, or another reaction altogether, may exist. Any barrier between the gas and the path's start wasn't searched for in DFT.", "zero_point_terms": "They are harmonic, from the vibrations of 17 atoms at and around the reacting bonds, with all the others held. Each is for r²SCAN+rVV10's own states, and needn't suit a method whose value is between others.", "warnings": "The optimiser's points go through the program's interface for dynamics, which can warn of a trajectory's energy whenever the search jumps to an unrelated structure. A real change of electronic state at a given structure shows against its single point, and is then listed as a doubt."}, "known_errors": ["This sort of step missed our check against measurements. Against 4 measured apparent activation energies, of silanes with silica's OH and of water with Al–CH₃, with zero-point terms added, r²SCAN+rVV10 was off by 0.27 eV on average (31% of their mean size), and too low in 2. On the same structures the error was 0.26 eV (30%) in HSE06-D3(BJ), 0.28 eV (33%) in rev-vdW-DF2, 0.48 eV (56%) in RPBE. Of 5 differences over 0.3 eV between those cases, r²SCAN+rVV10 had the right sign in 3, and was off by 0.45 eV (55%) on average. One reference was measured in supercritical CO₂, and one is our slope through two measured rates. No barrier of a metal precursor, or on a nitride, was checked. As a rough test of energies, one molecule's ligand exchanges in r²SCAN+rVV10 released this share of a whole cycle's measured heat, which includes the film's condensation: 72% for Al₂O₃.", "In 97 random steps of this kind, searched with one potential, a second search with twice the tries found a path more than 0.1 eV lower, or one with no barrier, in 16, where barriers averaged 0.9 eV. Three slower ones hadn't ended, and neither search can find a mechanism that wasn't among its routes.", "On our structures, mostly of non-metals, VASP's single points repeated 133 of r²SCAN+rVV10's barriers to 0.008 eV on average (1% of their mean size), and 159 reaction energies to 0.012 eV (1%). A finer k-mesh moved such values by under 0.01 eV on average (under 1%), and by 0.17 eV at most.", "Energies are electronic ones, extrapolated to no smearing, with no zero-point, thermal or entropy terms and no spin–orbit coupling. They hold for this slab and coverage, and the slab's size wasn't varied for this case."], "doubts": ["Some of these results are doubtful; see the notes after them."], "reacting_bonds": {"site_and_mechanism": "at an NH bonded to three Ti, with the proton of a neighbour, an NH bonded to three Ti", "bonds_to_form": ["H96–Cl126", "Si121–N97"], "bonds_to_break": ["N95–H96", "Si121–Cl126"]}, "outcome": "Three saddles were found on the path.", "values": [{"quantity": "barrier"}, {"quantity": "saddle's energy from the gas"}, {"quantity": "reverse barrier, out of an earlier well"}, {"quantity": "largest rise"}, {"quantity": "adsorption energy", "definition": "The energy of the adsorbed complex less that of the reactants apart. It's negative where the gas binds, before it reacts. Only places near the reacting sites were searched.", "eV": {"r²SCAN+rVV10": -0.53, "rev-vdW-DF2": -0.46, "RPBE": 0.42}, "agreement": "The slab's 2 methods with dispersion agree on the sign, and span 0.07 eV, or 13% of r²SCAN+rVV10's value. RPBE, without dispersion, has the opposite sign to r²SCAN+rVV10.", "zero_point_term_to_add_eV": {"r²SCAN+rVV10": 0.01}}, {"quantity": "reaction energy", "definition": "The energy of the products apart less that of the reactants apart. It's negative where the step releases energy. The surface after was relaxed from this path's end, and may not be in its lowest form.", "eV": {"r²SCAN+rVV10": 0.58, "rev-vdW-DF2": 0.58, "RPBE": 1.82}, "agreement": "The slab's 2 methods with dispersion agree on the sign, and span 0.00 eV, or 0% of r²SCAN+rVV10's value. RPBE, without dispersion, has the same sign as r²SCAN+rVV10.", "zero_point_term_to_add_eV": {"r²SCAN+rVV10": -0.09}}, {"quantity": "reaction energy to the lowest product found", "definition": "The same equation's energy, to the lowest product of a separate search over sites and conformers, which a learned potential proposed and DFT relaxed. No path to that product was calculated. This case's series take this value. Its route or site, before it relaxed: at an NH bonded to three Ti, with that group's own hydrogen. In it N97 is bonded to Si121, Ti83, Ti82 and Ti79; Si121 is bonded to N97, Cl126, Cl128 and Si123.", "eV": {"r²SCAN+rVV10": -0.69, "rev-vdW-DF2": -0.64, "RPBE": 0.62}, "agreement": "The slab's 2 methods with dispersion agree on the sign, and span 0.05 eV, or 7% of r²SCAN+rVV10's value. RPBE, without dispersion, has the opposite sign to r²SCAN+rVV10."}, {"quantity": "reaction energy before anything leaves", "definition": "The energy of the path's end less that of the reactants apart.", "eV": {"r²SCAN+rVV10": 0.3, "rev-vdW-DF2": 0.33, "RPBE": 1.91}, "agreement": "The slab's 2 methods with dispersion agree on the sign, and span 0.03 eV, or 10% of r²SCAN+rVV10's value. RPBE, without dispersion, has the same sign as r²SCAN+rVV10.", "zero_point_term_to_add_eV": {"r²SCAN+rVV10": -0.06}}, {"quantity": "desorption energy of what leaves", "definition": "The energy of the products apart less that of the path's end. It includes the surface's relaxation afterwards, and no barrier to it was searched for.", "eV": {"r²SCAN+rVV10": 0.28, "rev-vdW-DF2": 0.25, "RPBE": -0.09}, "agreement": "The slab's 2 methods with dispersion agree on the sign, and span 0.03 eV, or 11% of r²SCAN+rVV10's value. RPBE, without dispersion, has the opposite sign to r²SCAN+rVV10.", "zero_point_term_to_add_eV": {"r²SCAN+rVV10": -0.03}}], "notes": ["Where two minima follow each other on the path, the saddle between them wasn't located. They can differ in conformation or in bonding."], "states": {"about": "All of these are r²SCAN+rVV10's, unless a key names another method. An atom's number is its place in the cell, and a bonded neighbour is any atom within about 1.3 times the sum of the covalent radii, which at a saddle can be a mere contact. Energies count from the surface before the step, with any arriving gas far away. An imaginary wavenumber is from DFT's curvature along a direction that the optimiser's model gave, so its size is a lower limit. Stiff vibrations are the harmonic ones above 1300 cm⁻¹, of the atoms around the reacting bonds alone. Where a molecule has no bound empty level, its LUMO is a state of its box. The dipole is the whole cell's, and is positive where its positive end is on top.", "in_order": [{"state": "the surface before the step", "is": "a minimum", "lengths_Å": {"N95–H96": 1.01}, "stiff_vibrations_per_cm": [3510, 3511], "bonded_neighbours_Å": {"N95": "H96 1.01, Ti78 2.03, Ti81 2.03, Ti82 2.03", "H96": "N95 1.01", "N97": "H98 1.01, Ti82 2.03, Ti79 2.03, Ti83 2.03"}, "bader_charges_e": {"N95": -1.45, "H96": 0.35, "N97": -1.45}, "work_function_eV": 2.49, "dipole_e_Å": 1.76}, {"state": "the arriving gas", "is": "a molecule of Si₂Cl₆", "lengths_Å": {"Si121–Cl126": 2.03}, "bonded_neighbours_Å": {"Si121": "Cl128 2.03, Cl126 2.03, Cl127 2.03, Si123 2.33", "Cl126": "Si121 2.03"}, "bader_charges_e": {"Si121": 2.27, "Cl126": -0.76}, "homo_lumo_gap_eV": {"r²SCAN+rVV10": 6.07}}, {"state": "the adsorbed complex", "is": "a minimum off the path, the lowest that was found with the gas whole, which may lie at another site", "energy_eV": -0.53, "lengths_Å": {"Si121–Cl126": 2.04, "Cl126–H104": 2.75, "Cl127–H94": 2.75}, "stiff_vibrations_per_cm": [3520, 3527], "bonded_neighbours_Å": {"H94": "N93 1.01", "H104": "N103 1.01", "Si121": "Cl128 2.03, Cl126 2.04, Cl127 2.04, Si123 2.35", "Cl126": "Si121 2.04", "Cl127": "Si121 2.04"}, "bader_charges_e": {"H94": 0.35, "H104": 0.35, "Si121": 2.27, "Cl126": -0.76, "Cl127": -0.76, "sum over the atoms from the gas": -0.02}, "work_function_eV": 2.57, "dipole_e_Å": 1.72}, {"state": "the path's start", "is": "a minimum", "energy_eV": -0.44, "lengths_Å": {"H96–Cl126": 2.88, "Si121–N97": 4.03, "N95–H96": 1.01, "Si121–Cl126": 2.04}}, {"state": "saddle 1", "is": "a saddle", "energy_eV": 0.72, "lengths_Å": {"H96–Cl126": 2.27, "Si121–N97": 2.42, "N95–H96": 1.01, "Si121–Cl126": 2.1}, "angles_deg": {"N95–H96–Cl126": 139, "Si121–Cl126–H96": 99, "Cl126–Si121–N97": 91}, "imaginary_wavenumber_per_cm": 178, "stiff_vibrations_per_cm": [3233, 3508], "bonded_neighbours_Å": {"N95": "H96 1.01, Ti82 2.00, Ti81 2.00, Ti78 2.03", "H96": "N95 1.01", "N97": "H98 1.03, Ti82 2.12, Ti79 2.15, Ti83 2.40", "Si121": "Cl128 2.10, Cl126 2.10, Cl127 2.11, Si123 2.36", "Cl126": "Si121 2.10"}, "bader_charges_e": {"N95": -1.46, "H96": 0.4, "N97": -1.48, "Si121": 2.33, "Cl126": -0.75}, "work_function_eV": 4.85, "dipole_e_Å": 0.55, "other_bonds_since_the_reactants": "Ti83–H98 formed"}, {"state": "intermediate 1", "is": "a minimum", "energy_eV": 0.53, "lengths_Å": {"H96–Cl126": 2.16, "Si121–N97": 1.9, "N95–H96": 1.02, "Si121–Cl126": 2.2}, "other_bonds_since_the_reactants": "Ti83–H98 formed, and Ti83–N97 parted"}, {"state": "saddle 2", "is": "a saddle", "energy_eV": 0.71, "lengths_Å": {"H96–Cl126": 2.04, "Si121–N97": 1.82, "N95–H96": 1.03, "Si121–Cl126": 2.78}, "angles_deg": {"N95–H96–Cl126": 151, "Si121–Cl126–H96": 81, "Cl126–Si121–N97": 93}, "imaginary_wavenumber_per_cm": 86, "stiff_vibrations_per_cm": [1313, 3113, 3171], "bonded_neighbours_Å": {"N95": "H96 1.03, Ti82 1.97, Ti81 1.98, Ti78 2.04", "H96": "N95 1.03", "N97": "H98 1.04, Si121 1.82, Ti79 2.24, Ti82 2.33", "Si121": "N97 1.82, Cl128 2.13, Cl127 2.16, Si123 2.37", "Cl126": "none"}, "bader_charges_e": {"N95": -1.49, "H96": 0.45, "N97": -1.73, "Si121": 2.12, "Cl126": -0.67}, "work_function_eV": 5.52, "dipole_e_Å": 0.2, "other_bonds_since_the_reactants": "Ti83–N97 parted"}, {"state": "intermediate 2", "is": "a minimum", "energy_eV": 0.46, "lengths_Å": {"H96–Cl126": 2.24, "Si121–N97": 1.79, "N95–H96": 1.03, "Si121–Cl126": 3.55}, "other_bonds_since_the_reactants": "Ti83–H98 and Si123–Cl126 formed"}, {"state": "intermediate 3", "is": "a minimum", "energy_eV": -0.24, "lengths_Å": {"H96–Cl126": 3.64, "Si121–N97": 1.74, "N95–H96": 1.02, "Si121–Cl126": 4.54}, "stiff_vibrations_per_cm": [3044, 3463], "bonded_neighbours_Å": {"N95": "H96 1.02, Ti82 2.01, Ti78 2.01, Ti81 2.04", "H96": "N95 1.02", "N97": "H98 1.04, Si121 1.74, Ti83 2.26, Ti82 2.29, Ti79 2.36", "Si121": "N97 1.74, Cl128 2.05, Cl127 2.08, Si123 2.36", "Cl126": "none"}, "bader_charges_e": {"N95": -1.47, "H96": 0.4, "N97": -1.84, "Si121": 2.36, "Cl126": -0.72}, "work_function_eV": 4.96, "dipole_e_Å": 0.49, "other_bonds_since_the_reactants": "Ti79–H98 formed"}, {"state": "saddle 3", "is": "a saddle", "energy_eV": 0.85, "lengths_Å": {"H96–Cl126": 1.35, "Si121–N97": 1.72, "N95–H96": 1.87, "Si121–Cl126": 5.14}, "angles_deg": {"N95–H96–Cl126": 174, "Si121–Cl126–H96": 47, "Cl126–Si121–N97": 88}, "imaginary_wavenumber_per_cm": 58, "stiff_vibrations_per_cm": [1397, 2001, 3002], "bonded_neighbours_Å": {"N95": "Ti78 1.93, Ti82 1.95, Ti81 1.95", "H96": "Cl126 1.35", "N97": "H98 1.05, Si121 1.72, Ti83 2.26, Ti82 2.34, Ti79 2.54", "Si121": "N97 1.72, Cl128 2.08, Cl127 2.10, Si123 2.34", "Cl126": "H96 1.35"}, "bader_charges_e": {"N95": -1.46, "H96": 0.38, "N97": -1.82, "Si121": 2.37, "Cl126": -0.43}, "work_function_eV": 4.2, "dipole_e_Å": 0.88, "other_bonds_since_the_reactants": "Ti79–H98 formed, and Ti79–N97 parted"}, {"state": "the path's end", "is": "a minimum", "energy_eV": 0.3, "lengths_Å": {"H96–Cl126": 1.29, "Si121–N97": 1.71, "N95–H96": 4.7, "Si121–Cl126": 5.58}, "stiff_vibrations_per_cm": [2827, 2997], "bonded_neighbours_Å": {"N95": "Ti78 1.92, Ti82 1.93, Ti81 1.94", "H96": "Cl126 1.29", "N97": "H98 1.05, Si121 1.71, Ti79 2.22, Ti82 2.28, Ti83 2.40", "Si121": "N97 1.71, Cl128 2.08, Cl127 2.09, Si123 2.35", "Cl126": "H96 1.29"}, "bader_charges_e": {"N95": -1.44, "H96": 0.32, "N97": -1.86, "Si121": 2.41, "Cl126": -0.33}, "work_function_eV": 3.94, "dipole_e_Å": 1.01, "other_bonds_since_the_reactants": "Ti83–H98 formed"}, {"state": "the surface after the step", "is": "a minimum", "lengths_Å": {"Si121–N97": 1.71}, "stiff_vibrations_per_cm": [3014], "bonded_neighbours_Å": {"N95": "Ti78 1.92, Ti82 1.92, Ti81 1.94", "N97": "H98 1.05, Si121 1.71, Ti79 2.23, Ti82 2.27, Ti83 2.40", "Si121": "N97 1.71, Cl128 2.09, Cl127 2.09, Si123 2.35"}, "bader_charges_e": {"N95": -1.44, "N97": -1.86, "Si121": 2.36}, "work_function_eV": 3.96, "dipole_e_Å": 1.0, "other_bonds_since_the_reactants": "Ti83–H98 formed"}, {"state": "the leaving gas", "is": "a molecule of HCl", "lengths_Å": {"H96–Cl126": 1.28}, "stiff_vibrations_per_cm": [2970], "bonded_neighbours_Å": {"H96": "Cl126 1.28", "Cl126": "H96 1.28"}, "bader_charges_e": {"H96": 0.29, "Cl126": -0.29}, "homo_lumo_gap_eV": {"r²SCAN+rVV10": 7.77}}]}, "structures": {"about": "Positions in Å of the reacting groups and the atoms that hold them, with the vacuum along +z. The slab is periodic in its plane, so two bonded atoms may be printed a cell apart. The minima and saddles are r²SCAN+rVV10's.", "the path's start": "Ti78 0.86 4.48 14.29; Ti79 0.86 7.47 14.28; Ti81 3.45 2.99 14.28; Ti82 3.45 5.97 14.28; Ti83 3.45 8.96 14.28; N95 2.59 4.48 15.35; H96 2.61 4.48 16.37; N97 2.59 7.47 15.35; H98 2.58 7.46 16.36; Si121 2.61 7.53 19.37; Cl122 3.58 5.87 22.36; Si123 2.61 7.53 21.70; Cl124 3.57 9.19 22.37; Cl125 0.69 7.52 22.37; Cl126 1.65 5.87 18.70; Cl127 1.64 9.19 18.70; Cl128 4.53 7.53 18.69", "saddle 1": "Ti78 0.86 4.48 14.26; Ti79 0.85 7.45 14.35; Ti81 3.46 2.99 14.27; Ti82 3.44 6.01 14.38; Ti83 3.49 9.00 14.23; N95 2.59 4.46 15.32; H96 2.56 4.43 16.34; N97 2.51 7.38 15.71; H98 2.66 8.36 16.03; Si121 2.50 7.22 18.13; Cl122 3.45 5.45 21.15; Si123 2.49 7.14 20.49; Cl124 3.43 8.75 21.32; Cl125 0.57 7.10 21.22; Cl126 1.43 5.41 18.05; Cl127 1.49 9.08 18.12; Cl128 4.59 7.35 18.08", "saddle 2": "Ti78 0.86 4.47 14.23; Ti79 0.81 7.43 14.36; Ti81 3.46 2.99 14.29; Ti82 3.44 5.95 14.35; Ti83 3.51 9.03 14.19; N95 2.59 4.46 15.31; H96 2.38 4.45 16.32; N97 2.42 7.34 15.92; H98 2.43 8.38 15.93; Si121 2.50 7.29 17.73; Cl122 3.01 4.99 20.61; Si123 2.08 6.69 19.98; Cl124 2.92 8.18 21.13; Cl125 0.09 6.71 20.47; Cl126 1.14 4.88 17.89; Cl127 1.69 9.26 18.11; Cl128 4.60 7.42 18.11", "saddle 3": "Ti78 0.91 4.49 14.38; Ti79 0.77 7.45 14.19; Ti81 3.44 3.02 14.36; Ti82 3.45 5.90 14.40; Ti83 3.51 9.01 14.29; N95 2.57 4.45 15.36; H96 2.12 3.51 16.91; N97 2.69 7.58 15.84; H98 1.76 8.05 15.92; Si121 3.03 7.70 17.53; Cl122 3.69 4.77 19.51; Si123 2.33 6.27 19.24; Cl124 2.35 7.33 20.99; Cl125 0.40 5.64 18.97; Cl126 1.74 2.74 17.95; Cl127 2.08 9.42 18.26; Cl128 5.00 7.85 18.17", "the path's end": "Ti78 0.92 4.48 14.37; Ti79 0.80 7.44 14.26; Ti81 3.43 3.04 14.38; Ti82 3.46 5.91 14.33; Ti83 3.53 9.02 14.19; N95 2.58 4.51 15.32; H96 2.83 1.40 18.85; N97 2.49 7.45 15.69; H98 2.37 8.48 15.86; Si121 2.54 6.98 17.33; Cl122 3.81 3.55 18.30; Si123 2.32 4.95 18.50; Cl124 2.48 5.54 20.46; Cl125 0.50 4.03 18.40; Cl126 2.28 0.24 18.74; Cl127 1.03 8.02 18.34; Cl128 4.29 7.64 18.24"}, "notes_on_the_results": {"doubts": ["Another proposed path, which might be lower, came to nothing in DFT. The path has a hump, at which no saddle was found."]}, "run_times": ["search for the step's paths with the learned potential PET-MAD and D3(BJ) (128 atoms): 4,101 s on 16 vCPUs (AMD EPYC).", "first guesses at the step's saddles with the learned potential PET-MAD and D3(BJ) (128 atoms): 528 s on 16 vCPUs (AMD EPYC).", "searches for saddles and their ends with a learned potential, and not DFT, 3 runs (128 atoms): 17 to 438 s each on one shared H100.", "turning groups about their bonds, with no energies: 3 s on 4 vCPUs (AMD EPYC).", "relaxations with a learned potential, and not DFT, 2 runs (126 to 128 atoms): 14 to 31 s each on one shared H100.", "checks of the proposed structures with the learned potential PET-MAD and D3(BJ), 2 runs (128 atoms): 30 to 289 s each on 8 vCPUs (AMD EPYC, Intel Xeon).", "r²SCAN+rVV10 relaxation in our DFT code, with the learned potential PET-MAD choosing the steps, 10 runs (120 to 128 atoms): 210 to 645 s each on 16 vCPUs (AMD EPYC, Intel Xeon).", "r²SCAN+rVV10 single point in our DFT code, with a search for lower electronic states, 18 runs (120 to 128 atoms): 670 to 1,664 s each on 16 vCPUs (AMD EPYC, AMD EPYC 9755, Intel Xeon, Intel Xeon 6975P-C).", "r²SCAN+rVV10 relaxation of a molecule in our DFT code, with the learned potential PET-MAD choosing the steps, 2 runs (2 to 8 atoms): 17 to 18 s each on 8 vCPUs (AMD EPYC, Intel Xeon).", "r²SCAN+rVV10 single point of a molecule in our DFT code, with a search for lower electronic states, 2 runs (2 to 8 atoms): 23 to 25 s each on 8 vCPUs (AMD EPYC, Intel Xeon).", "r²SCAN+rVV10 search for saddles and their ends in our DFT code, with the learned potential PET-MAD choosing the steps (128 atoms): 52,699 s on 16 vCPUs (Intel Xeon).", "search for the lowest product with the learned potential PET-MAD and D3(BJ) (128 atoms): 353 s on 16 vCPUs (AMD EPYC).", "rev-vdW-DF2 single point in our DFT code, with a search for lower electronic states, 3 runs (120 to 128 atoms): 381 to 739 s each on 16 vCPUs (AMD EPYC, Intel Xeon).", "RPBE single point in our DFT code, with a search for lower electronic states, 3 runs (120 to 128 atoms): 431 to 502 s each on 16 vCPUs (AMD EPYC).", "rev-vdW-DF2 single point of a molecule in our DFT code, with a search for lower electronic states, 2 runs (2 to 8 atoms): 36 to 45 s each on 8 vCPUs (Intel Xeon).", "RPBE single point of a molecule in our DFT code, with a search for lower electronic states, 2 runs (2 to 8 atoms): 17 to 35 s each on 8 vCPUs (Intel Xeon).", "rev-vdW-DF2 single points on 6 structures in our DFT code, with a search for lower electronic states (128 atoms): 5,391 s on 16 vCPUs (Intel Xeon).", "RPBE single points on 6 structures in our DFT code, with a search for lower electronic states (128 atoms): 2,858 s on 16 vCPUs (Intel Xeon).", "r²SCAN+rVV10 force constants by finite differences in our DFT code, 8 runs (120 to 128 atoms): 3,513 to 11,269 s each on 16 vCPUs (AMD EPYC 9755, Intel Xeon).", "r²SCAN+rVV10 force constants by finite differences in our DFT code, 2 runs (2 to 8 atoms): 62 to 246 s each on 8 vCPUs (Intel Xeon)."]}